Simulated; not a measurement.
{"formula": "Ba3SrRu2O9", "space_group": "P-3m1", "property": "band gap and magnetic moments under pressure", "method": {"name": "r²SCAN, from cells of slightly less and more volume with the shape and atoms relaxed, at 0 K", "program": "dft", "known_error": "In our tests of r²SCAN on nine mostly stiff crystals without moments, the gap's dE/d ln V was on average 1.0 eV from the measured one and its dE/dP 7 meV per GPa, though a soft crystal's error per GPa can be many times that, and those tests say nothing of a magnet's slopes."}, "notes": ["The remaining notes are on the crystal's structure and ground state.", "r²SCAN can choose the wrong magnetic order, or give one to a crystal that really has none."], "caution": "Some of these results are doubtful; see the notes after them.", "structure": {"cell": {"a": 5.868, "c": 7.411}, "sites": [["Ba", "1a", 0, 0, 0], ["Ba", "2d", "1/3", "2/3", 0.3112], ["Sr", "1b", 0, 0, 0.5], ["Ru", "2d", "1/3", "2/3", 0.8428], ["O", "3e", 0.5, 0, 0], ["O", "6i", 0.1813, 0.8187, 0.6985]], "relaxed_in": "r²SCAN", "starting_structure": "a calculated one from the Alexandria database"}, "values": {"gap_slope_with_pressure_meV_per_GPa": -5.6, "gap_slope_with_log_volume_eV": 0.58, "least_direct_gap_slope_with_log_volume_eV": 0.35, "log_moment_slope_with_log_volume": 0.58, "hydrostatic_bulk_modulus_GPa": 104}, "ground_state": {"method": "r²SCAN", "program": "dft", "energy_above_hull_meV_per_atom": 0, "band_gap_eV": 1.28, "magnetic_order": "antiferromagnetic"}, "notes_on_the_results": {"notes": ["With 2% less and more volume (steps of 0.02 in ln V), and the shape and atoms relaxed, in the same magnetic order, the pressure changes by +2.26 and −1.88 GPa, which is a bulk modulus of 104 GPa. Each 1% of volume changes a by 0.20% and c by 0.60%.", "The r²SCAN gap changes by −11 meV when squeezed and by +12 meV when stretched, so dE/d ln V is 0.58 eV and dE/dP is −5.6 meV per GPa.", "The least direct gap changes by −7 meV when squeezed and by +7 meV when stretched, so its dE/d ln V is 0.35 eV and its dE/dP is −3.4 meV per GPa.", "The integral of the spin density's size, which is 0.36 μB per atom, changes by −1.19% when squeezed and by +1.15% when stretched, so d ln m/d ln V is 0.58.", "A slope of under 1 eV in the volume is within the method's error, so even its sign is unsure.", "The remaining notes are on the crystal's structure and ground state.", "Without a U, the gap in r²SCAN of a compound with moments on an open d shell can be several times too narrow.", "The ground state leaves out spin–orbit coupling, which is strong on Ru, and can change or remove the moments, and with them the order and any gap."]}, "run_times": {"this_property": ["r²SCAN relaxation in a fixed cell, 7 runs (15 atoms, 240 k-points, spin-polarised): from 17 s (3 steps) to 31 s (5 steps) on 16 vCPUs (AMD EPYC), summing to 2.8 min.", "r²SCAN single point with band energies, 3 runs (15 atoms, 240 k-points, bands at 36 k-points, spin-polarised): 19 to 27 s each on 16 vCPUs (AMD EPYC), summing to 67 s.", "Together these used 62 vCPU-minutes."]}}